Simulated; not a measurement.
{"formula": "C14H15FeNO2", "space_group": "P2_1", "property": "Mössbauer parameters", "of": {"nucleus": "57Fe"}, "method": {"name": "r²SCAN+rVV10", "program": "dft", "known_error": "In our tests its isomer shifts missed 37 measured ones by 0.07 mm/s on average, and its splittings were typically a quarter off, but far more in FeSi, FeP and FeSe and where d orbitals are nearly degenerate."}, "notes": ["The parameters are for atoms at rest. Velocities are for the γ ray of 14.41 keV. The splitting has the sign of eQVzz, for the excited level's tabulated quadrupole moment Q of +160 mb (Stone, IAEA, INDC(NDS)-0833, 2021).", "The isomer shift is against α-iron, at room temperature, from the density at the nucleus by a straight line that is fitted to the measured shifts of 37 sites.", "The remaining notes are on the crystal's structure and ground state.", "In a crystal of molecules, the gap in r²SCAN+rVV10 was typically 35 to 45% narrower than by G₀W₀ in our tests."], "structure": {"cell": {"a": 5.668, "b": 7.367, "c": 13.7, "beta": 91.76}, "sites": [["N", "2a", 0.0998, -0.0004, 0.0376], ["H", "2a", 0.0541, 0.442, 0.1436], ["H", "2a", -0.0011, 0.0942, 0.4858], ["H", "2a", -0.0032, 0.2872, 0.3184], ["H", "2a", 0.0927, 0.6694, 0.9075], ["H", "2a", 0.1673, 0.2425, 0.6238], ["H", "2a", 0.1891, 0.436, 0.792], ["H", "2a", 0.2128, 0.9791, 0.7963], ["H", "2a", 0.215, 0.1817, 0.9307], ["H", "2a", 0.2689, 0.5951, 0.3941], ["H", "2a", 0.3042, 0.5481, 0.6387], ["H", "2a", 0.4296, 0.943, 0.5122], ["H", "2a", 0.3941, 0.6039, 0.0122], ["H", "2a", 0.4296, 0.2553, 0.2415], ["H", "2a", 0.4353, 0.3872, 0.0696], ["H", "2a", 0.5144, 0.6969, 0.2379], ["Fe", "2a", 0.223, 0.9517, 0.3257], ["C", "2a", 0.0284, 0.2546, 0.6757], ["C", "2a", 0.0414, 0.3571, 0.7638], ["C", "2a", 0.1379, 0.925, 0.8632], ["C", "2a", 0.1476, 0.1139, 0.4396], ["C", "2a", 0.1463, 0.2164, 0.351], ["C", "2a", 0.182, 0.8416, 0.1909], ["C", "2a", 0.2021, 0.6769, 0.3341], ["C", "2a", 0.233, 0.0381, 0.9495], ["C", "2a", 0.2431, 0.9213, 0.0985], ["C", "2a", 0.3334, 0.7307, 0.2521], ["C", "2a", 0.3762, 0.0344, 0.4537], ["C", "2a", 0.3742, 0.2005, 0.3104], ["C", "2a", 0.4891, 0.988, 0.9787], ["C", "2a", 0.4837, 0.5885, 0.6263], ["O", "2a", 0.2043, 0.7408, 0.8693], ["O", "2a", 0.4701, 0.9033, 0.074]], "relaxed_in": "r²SCAN+rVV10", "starting_structure": "a measured one from the Crystallography Open Database"}, "values": {"sites": {"Fe": {"isomer_shift_mm_per_s": 0.4, "quadrupole_splitting_mm_per_s": 1.89, "Vzz_1e21_V_per_m2": 11.3, "asymmetry": 0.11, "Vzz_axis": "at 35° to its shortest bond (to C)"}}}, "ground_state": {"method": "r²SCAN+rVV10", "program": "dft", "energy_above_hull_meV_per_atom": 223, "magnetic_order": "none"}, "notes_on_the_results": {"notes": ["By Löwdin's projections, Fe's d orbitals hold 6.88 electrons, and dxy + dx²−y² − (dxz + dyz)/2 − dz² is +0.62, with z along the axis of Vzz. These counts move charge from anions to cations, so they compare only between sites with like neighbours, and to about 0.03 electron. A positive imbalance makes Vzz more positive, but uneven p orbitals, which aren't counted, often outweigh it."]}, "run_times": {"this_property": ["r²SCAN+rVV10 single point with electric field gradients (66 atoms, 72 k-points): 28 s on 16 vCPUs (AMD EPYC).", "r²SCAN+rVV10 single point (66 atoms, 72 k-points): 43 s on 16 vCPUs (AMD EPYC).", "Together these used 19 vCPU-minutes."]}}